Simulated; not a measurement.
{"formula": "NaBaPdH3", "space_group": "P6_3/mmc", "property": "electric field gradients and quadrupole couplings", "method": {"name": "r²SCAN", "program": "dft", "known_error": "In our tests on 74 crystals, 83 quadrupole couplings of various elements lay typically 10% from the measured ones, and within 25% four times in five, though small ones can be far off."}, "notes": ["The gradients are for atoms at rest. Vzz is the tensor's principal value of largest size. A coupling is the size of eQVzz/h, for the isotope's tabulated quadrupole moment Q (Stone, IAEA, INDC(NDS)-0833, 2021).", "Our tests had no ²H.", "The remaining notes are on the crystal's structure and ground state.", "The gap in r²SCAN is typically 20 to 30% too narrow, by our tests."], "values": {"sites": {"Na": {"Vzz_1e21_V_per_m2": -0.116, "asymmetry": 0.0, "Vzz_axis": "along c", "isotope": "23Na", "quadrupole_coupling_size_MHz": 0.291, "highest_NQR_line_MHz": 0.146}, "Ba": {"Vzz_1e21_V_per_m2": 11.0, "asymmetry": 0.0, "isotope": "137Ba", "quadrupole_coupling_size_MHz": 62.7, "highest_NQR_line_MHz": 31.3}, "Pd": {"Vzz_1e21_V_per_m2": null}, "H": {"Vzz_1e21_V_per_m2": 0.75, "asymmetry": 0.12, "isotope": "2H", "quadrupole_coupling_size_MHz": 0.052, "highest_NQR_line_MHz": 0.04}}}, "structure": {"cell": {"a": 6.066, "c": 6.055}, "sites": [["Na", "2a", 0, 0, 0], ["Ba", "2c", "1/3", "2/3", 0.25], ["Pd", "2d", "1/3", "2/3", 0.75], ["H", "6h", 0.8312, 0.6624, 0.25]], "relaxed_in": "r²SCAN", "starting_structure": "a calculated one from the Materials Project"}, "ground_state": {"method": "r²SCAN", "program": "dft", "energy_above_hull_meV_per_atom": 0, "magnetic_order": "none"}, "notes_on_the_results": {"notes": ["In 10²¹ V/m², Vzz comes out as +35.6 (asymmetry 0.00) at Pd. That isn't given as a value, since it's what is left of large parts that cancel, on which our codes have disagreed."]}, "run_times": {"this_property": ["r²SCAN single point with electric field gradients (12 atoms, 6×6×6 k-mesh): 8 s on 4 vCPUs (AMD EPYC)."]}}